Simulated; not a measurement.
{"formula": "C2H2N4O2", "space_group": "P2_1/c", "property": "relaxed structure and formation energy", "method": {"name": "r²SCAN+rVV10", "program": "dft", "known_error": "On molecular and organic crystals with hydrogen in our tests, none with a Hubbard U, it put 14 formation energies 0.1 eV per atom below their measured enthalpies, and made volumes 5% too small, on average. Its competing phases and elements may have used any of our builds. Put on one zero, their energies agreed within 0.13 meV per atom in nine of ten, but about one magnetic run in fifty ended in another state."}, "notes": ["The hull is built from a list of measured and predicted phases of these elements, in the same method. Most of those were relaxed by a learned potential and then loosely by DFT, which in a few left the potential's cell as it was.", "The formation energy leaves out zero-point energy, which matters with so much hydrogen, and in our tests those of compounds rich in N–H bonds lay 0.06 to 0.19 eV per atom below their measured enthalpies.", "The cohesive energy is relative to free atoms, and not to free molecules.", "An organic compound can lie far above the hull and still keep, since its bonds change only over high barriers.", "The groups are judged by their atoms' distances, and leave out bonds to metals.", "A label such as C1 counts that element's sites, in the structure's order.", "The formation energy is relative to graphite, H₂ molecules, O₂ molecules and N₂ molecules.", "Our list of phases has no other structure of this formula, so none was compared.", "In a crystal of molecules, the gap in r²SCAN+rVV10 was typically 35 to 45% narrower than by G₀W₀ in our tests."], "values": {"formation_energy_eV_per_atom": -0.053, "energy_above_hull_meV_per_atom": 525, "cohesive_energy_eV_per_atom": 4.55, "band_gap_eV": 2.98, "gap_is_direct": true, "least_direct_gap_eV": 2.98, "density_g_per_cm3": 1.89, "volume_Å3_per_atom": 10.01, "magnetic_order": "none", "covalent_groups_of_non_metals_per_formula_unit": {"C2H2N4O2": 1}, "dimensions_of_bonding": 0, "is_polar": false, "nearest_neighbours_Å": {"H–N": 1.04, "C–H": 1.08, "O–N": 1.22, "C–N": 1.32}, "neighbours": {"C1 and C4": "1 H at 1.08 Å and 2 N at 1.32 to 1.35 Å (N–C–N 110°)", "C2 and C3": "3 N at 1.32 to 1.44 Å", "H1 and H4": "1 N at 1.04 Å, facing 1 N at 1.83 to 1.86 Å (N–H···N 163 to 176°)", "H2 and H3": "1 C at 1.08 Å", "O1, O2, O3 and O4": "1 N at 1.22 to 1.23 Å", "N1 and N7": "2 C at 1.32 to 1.34 Å (102° apart)", "N2 and N8": "1 H at 1.04 Å, 1 N at 1.34 Å and 1 C at 1.34 to 1.35 Å (N–N–C 111°)", "N3 and N6": "1 C at 1.32 Å and 1 N at 1.34 Å (C–N–N 101°)", "N4 and N5": "2 O at 1.22 to 1.23 Å (125° apart) and 1 C at 1.43 to 1.44 Å"}, "lowest_mixture_of_other_formulas": [{"formula": "C3H3O3N3", "space_group": "C2/c", "share_of_atoms": 0.8, "formation_energy_eV_per_atom": -0.711, "structure_is_from": "the Materials Project"}, {"formula": "N2", "space_group": "P4_2/mnm", "share_of_atoms": 0.2, "formation_energy_eV_per_atom": -0.047, "structure_is_from": "the Materials Project"}], "energy_above_that_mixture_meV_per_atom": 525}, "measured": ["Measured at 100 K: a = 8.782 Å, b = 10.073 Å, c = 9.970 Å and β = 107.08° (Hemamalini and Fun, Acta Crystallographica E, 2011; COD 2228766). The relaxed volume is 5.0% smaller. In the measured cell, the relaxed fractional coordinates put every atom but H within 0.08 Å of its measured place, and every H within 0.25 Å. A measured place of H is often rough, above all where it was found with X-rays, which hardly see H and put it too near the atom that it is bonded to.", "Measured: volume 10.72 Å³/atom (173 K, diffraction).", "Measured: volume 10.54 Å³/atom (100 K, diffraction)."], "structure": {"cell": {"a": 8.41, "b": 10.054, "c": 9.947, "beta": 107.81}, "sites": [["C", "4e", 0.0373, 0.1906, 0.2207], ["C", "4e", 0.1017, 0.6272, 0.1522], ["C", "4e", 0.4153, 0.6315, 0.553], ["C", "4e", 0.4276, 0.2098, 0.4472], ["H", "4e", -0.0013, 0.6026, 0.736], ["H", "4e", 0.112, 0.1964, 0.1501], ["H", "4e", 0.3442, 0.1258, 0.4204], ["H", "4e", 0.479, 0.2235, 0.6738], ["O", "4e", 0.182, 0.0793, 0.607], ["O", "4e", 0.2296, 0.0408, 0.0155], ["O", "4e", 0.2533, 0.5884, 0.0005], ["O", "4e", 0.3623, 0.5165, 0.7312], ["N", "4e", 0.0152, 0.5797, 0.2349], ["N", "4e", 0.0164, 0.7034, 0.7225], ["N", "4e", 0.1063, 0.7423, 0.6397], ["N", "4e", 0.1857, 0.5404, 0.0818], ["N", "4e", 0.3288, 0.5286, 0.6031], ["N", "4e", 0.4007, 0.6442, 0.4178], ["N", "4e", 0.4813, 0.2171, 0.8588], ["N", "4e", 0.5032, 0.7466, 0.4205]], "relaxed_in": "r²SCAN+rVV10", "before_relaxation": {"source": "a measured one from the Crystallography Open Database", "space_group": "P2_1/c", "cell": {"a": 8.782, "b": 10.073, "c": 9.97, "beta": 107.08}, "sites": [["C", "4e", 0.0352, 0.1858, 0.2242], ["C", "4e", 0.1045, 0.6229, 0.1536], ["C", "4e", 0.412, 0.6301, 0.5527], ["C", "4e", 0.4346, 0.2142, 0.4485], ["H", "4e", 0.0028, 0.6259, 0.7343], ["H", "4e", 0.0998, 0.1898, 0.1653], ["H", "4e", 0.3619, 0.1448, 0.4232], ["H", "4e", 0.488, 0.2278, 0.6597], ["O", "4e", 0.1838, 0.0844, 0.6087], ["O", "4e", 0.2308, 0.0406, 0.0172], ["O", "4e", 0.2584, 0.584, 0.0068], ["O", "4e", 0.3572, 0.5168, 0.7315], ["N", "4e", 0.0177, 0.5742, 0.2335], ["N", "4e", 0.0181, 0.7083, 0.7213], ["N", "4e", 0.11, 0.7471, 0.6406], ["N", "4e", 0.1891, 0.5354, 0.085], ["N", "4e", 0.3262, 0.5281, 0.6036], ["N", "4e", 0.3975, 0.6418, 0.4177], ["N", "4e", 0.4873, 0.2139, 0.8591], ["N", "4e", 0.4986, 0.7438, 0.42]]}}, "notes_on_the_results": {"notes": ["DFT reaches this structure both by itself and after a learned potential has taken the relaxation's first steps. No distortion of lower symmetry was looked for, except any that an order of spins or orbitals brings, so the crystal may be unstable against one.", "Its volume ends 5% smaller than in the measured structure from which it began. The calculation leaves out thermal and zero-point expansion.", "The strongest bonds, judged by their lengths, form separate C₂H₂O₂N₄ groups, and the shortest contact between those is H–N at 1.83 Å. Between atoms other than H it is N–N at 2.84 Å.", "No moments survive from a start with parallel spins.", "The band gap is direct, at Γ."]}, "run_times": {"relaxation_and_ground_state": ["The learned potential PET-MAD, first guess at the structure, which DFT may not use (80 atoms): 34 s on 4 vCPUs (Intel Xeon).", "r²SCAN+rVV10 single point, 2 runs (80 atoms, 12 k-points, spin-polarised): 25 s each on 16 vCPUs (Intel Xeon).", "r²SCAN+rVV10 relaxation, 5 runs (80 atoms): from 34 s (16 k-points, 2 steps) to 87 s (12 k-points, 15 steps) on 16 vCPUs (Intel Xeon), summing to 4.6 min.", "r²SCAN+rVV10 single point with band energies, 2 runs (80 atoms, 16 k-points): 8 s (bands at 5 k-points) and 84 s (bands at 62 k-points) on 16 vCPUs.", "Together these used 1.9 vCPU-hours."]}}